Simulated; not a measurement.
{"step": "Al(C2H5)3F* + TaF4* → Al(C2H5)2F* + Ta(C2H5)F4*", "face": "Al₃Ta(110)", "about": "Part of a network of reactions for the thermal atomic layer deposition of Al3Ta on itself. The slab was cut from the crystal at rev-vdW-DF2's lattice (a = 3.846, c = 8.550 Å), and is 8.1 Å thick, with its lowest 57% of atoms held and Al outermost. In rev-vdW-DF2 it had the lowest surface energy of 23 endings of 9 low-index faces that aren't polar, each in its smallest cell, at chemical potentials midway between those of the film's equilibria with its two neighbouring solids. In rev-vdW-DF2's tests of this slab with Cl, CO and an adatom, a finer k-mesh than the energies' moved an energy of adsorption by up to 0.01 eV (0.7%), a wider cell (where the site was the same) by 0.01 eV (0.6%), and more held layers by 0.04 eV (2.3%), where the percentages are of those energies' mean size.", "method": "Plane-wave PAW DFT in our DFT code. rev-vdW-DF2 made the structures and vibrations, from starts that learned potentials proposed, and r²SCAN+rVV10, optB88-vdW and RPBE are single points on those structures. optB88-vdW is close kin to rev-vdW-DF2, so their agreement shows little, and RPBE has no dispersion, so it binds large fragments too weakly. A star marks what is adsorbed. Each fragment is alone in its cell on a clean face, where a film that grows is crowded and rough. Energies are electronic, with no zero-point energy unless they say so. The slab is Al88Ta24, with its lowest 64 atoms held, in a cell of 1.86 nm² by 27.5 Å, with a dipole correction. Its k-mesh is 2×2 shifted for structures and 3×3 shifted for energies, which are extrapolated from a Gaussian smearing of 0.2 eV. Each energy had a search for lower electronic states. rev-vdW-DF2's also tested for a magnet, and the other methods have spin only where it found one. Wavenumbers are with the slab held still, so by the reduced mass the stretch of a bond to one of its atoms is too low, by up to about half where that atom is much the lighter. Reactants and products are each at their lowest found, and apart, from runs that aren't among those timed here. Atoms count as bonded within 1.22 times the sum of their covalent radii plus 0.1 Å, and hollows of different stacking aren't told apart.", "search": "The learned potential PET-MAD began 18 scans and 40 guesses with the bonds half made, and refined the lowest, which it also tried at 24 other places. Another learned potential climbed from 32 copies of the lowest tops. DFT tried 2 of the lowest paths, and a lower one may exist. Moves between sites and conformers are taken to be faster than the step. One calculator jumped between all these structures, which is the likely cause of any warning on its trajectory's energy.", "known_errors": ["Against 15 barriers of small molecules on Ru, Rh, Ir and NiAl, derived from measurements (three are those of functionals that match molecular beams, one of them RPBE), the mean absolute error was 0.41 eV (46% of the mean size) in rev-vdW-DF2, 0.50 (55%) in r²SCAN+rVV10, 0.35 (39%) in optB88-vdW and 0.16 (18%) in RPBE. On average rev-vdW-DF2 put the 7 from the gas 0.56 eV (77%) too low, the 5 splittings on the surface 0.29 eV (31%) too low and the 3 recombinations 0.28 eV (22%) too high. In rev-vdW-DF2, 29 differences between them of over 0.2 eV (0.87 on average) were 58% off, and 86% had the right sign. So rev-vdW-DF2 missed our pass mark (0.2 eV and 25%, with differences under 50% off and 85% right in sign). RPBE met it. Trends between faces are barely tested. No measured case had a halogen, a precursor or a large ligand, or was on Mo or a silicide.", "In all 26 whole reactions that were checked against tabulated enthalpies (of metal halides, carbonyls and RuO₄), all four methods put the way from the gaseous precursor to the film too far uphill, by a mean 1.6 to 1.9 eV a molecule (47% to 57% of the mean size). Their spread doesn't show this error, and how it's shared among the steps is unknown.", "A random 162 steps were searched again on PET-MAD alone, about three times as hard and from another seed. In rev-vdW-DF2 its top was over 0.1 eV lower (about 14% of a typical barrier) in 24, and that much higher in 11. Only 10 of the lower ones were converged saddles that lead to the products, and those were at most 0.5 eV lower.", "As a test of the program alone, VASP made r²SCAN+rVV10 single points on the same structures for 1099 steps of smaller fragments without spin. Its barriers differed from our DFT code's by a mean 0.004 eV (0.6% of their mean size), and by at most 0.03."], "outcome": "The top is a saddle that was converged on DFT's forces, with a negative curvature along its mode. DFT relaxations from its two sides gave the structures before and after it. Those could stop at 0.05 eV/Å, so either may be a shelf and no true minimum. It's the highest point of a path of several stages, not all of which DFT followed.", "top_above_the_reactants_eV": {"rev-vdW-DF2": 0.66, "r²SCAN+rVV10": 0.53, "optB88-vdW": 0.63, "RPBE": 0.82, "range": "0.29 eV, 44% of their mean size (0.13 eV without RPBE)"}, "reaction_energy_eV": {"rev-vdW-DF2": -0.35, "r²SCAN+rVV10": -0.64, "optB88-vdW": -0.23, "RPBE": 0.09, "range": "0.73 eV, 223% of their mean size (0.41 eV without RPBE)", "signs": "differ, but only by RPBE's"}, "rates": {"about": "By transition-state theory, at kT/h over the highest in free energy of the top and the two sides, with no tunnelling, diffusion or count of equivalent paths. Where two fragments meet, a constant is per site, and is to be multiplied by both coverages. The adsorbate's atoms vibrate harmonically on a rigid slab, with imaginary modes and those under 50 cm⁻¹ raised to that, which understates the entropy of what is loosely bound.", "°C": [200, 300, 400], "forward": {"rev-vdW-DF2_zero_point_change_to_the_top_eV": 0.06, "rev-vdW-DF2_prefactor_over_the_top_at_300_°C_per_s": "3.2e+12", "log10_rate_constant_per_s": {"rev-vdW-DF2": [4.9, 6.2, 7.1], "r²SCAN+rVV10": [6.2, 7.3, 8.1], "optB88-vdW": [5.2, 6.4, 7.3], "RPBE": [3.2, 4.8, 5.9], "range": [3.0, 2.5, 2.2], "range_without_RPBE": [1.3, 1.1, 1.0]}}, "backward": {"rev-vdW-DF2_zero_point_change_to_the_top_eV": 0.01, "rev-vdW-DF2_prefactor_over_the_top_at_300_°C_per_s": "9.2e+13", "log10_rate_constant_per_s": {"rev-vdW-DF2": [3.1, 5.1, 6.4], "r²SCAN+rVV10": [1.3, 3.6, 5.1], "optB88-vdW": [4.7, 6.4, 7.5], "RPBE": [6.1, 7.5, 8.5], "range": [4.8, 3.9, 3.4], "range_without_RPBE": [3.4, 2.8, 2.4]}}}, "in_rev-vdW-DF2": {"apart": {"Al(C2H5)3F*": "F to 1 Al", "TaF4*": "Ta to 4 Al and 1 Ta; F to 1 Al (×4)", "Al(C2H5)2F*": "Al to 2 Al and 1 Ta; C to 1 Al; F to 1 Al", "Ta(C2H5)F4*": "Ta to 4 Al and 1 Ta; F to 1 Al (×4)"}, "along_the_path": {"before": {"eV_against_the_top_on_the_structures_mesh": -0.36, "parting_Al1–C16_Å": 2.37, "forming_C16–Ta24_Å": 2.3, "bonded": "F to 1 Al (×5); Ta to 4 Al and 1 Ta"}, "top": {"eV_against_the_top_on_the_structures_mesh": 0.0, "parting_Al1–C16_Å": 3.52, "forming_C16–Ta24_Å": 2.23, "bonded": "F to 1 Al (×5); Ta to 4 Al and 1 Ta"}, "after": {"eV_against_the_top_on_the_structures_mesh": -0.42, "parting_Al1–C16_Å": 4.53, "forming_C16–Ta24_Å": 2.19, "bonded": "Al to 2 Al; F to 1 Al (×5); Ta to 4 Al and 1 Ta"}}, "at_the_top": {"bonds_to_the_slab_Å": {"F23–Al(s)": [1.93], "Ta24–Ta(s)": [2.76], "Ta24–Al(s)": [3.01, 3.02, 3.04, 3.05], "F25–Al(s)": [1.97], "F26–Al(s)": [1.98], "F27–Al(s)": [1.81], "F28–Al(s)": [1.81]}, "own_bonds_Å": {"Al1–C2": 1.96, "C2–C5": 1.54, "Al1–C9": 1.96, "C9–C12": 1.54, "C16–C19": 1.54, "Al1–F23": 1.75, "C16–Ta24": 2.23, "Ta24–F25": 2.05, "Ta24–F26": 2.04, "Ta24–F27": 2.19, "Ta24–F28": 2.2}, "bader_charge_e": -2.26, "bader_charges_e": {"Al1": 2.26, "C2": -0.7, "C5": 0.03, "C9": -0.72, "C12": 0.04, "C16": -0.34, "C19": 0.01, "F23": -0.98, "Ta24": 1.66, "F25": -0.82, "F26": -0.82, "F27": -0.87, "F28": -0.87}, "work_function_eV": {"clean": 4.01, "with_it": 3.61}, "d_band_centre_of_the_bonded_atoms_when_clean_eV": 0.47, "largest_move_of_a_slab_atom_Å": 0.15, "wavenumbers_cm-1": "57i 16 24 40 49 58 58 63 76 78 87 92 95 116 126 153 168 179 185 195 204 223 234 245 256 257 282 307 321 323 338 426 435 442 453 464 486 578 585 649 660 677 865 900 912 932 939 944 966 980 985 1119 1181 1188 1200 1211 1217 1356 1362 1369 1383 1392 1398 1437 1439 1445 1447 1452 1456 2894 2901 2910 2910 2924 2925 2933 2940 2945 2973 2980 2980 2991 2994 3023", "structure_Å": "Al1 0.00 0.00 3.38; C2 0.90 1.25 4.58; H3 1.70 0.71 5.12; H4 0.19 1.57 5.36; C5 1.48 2.49 3.86; H6 0.70 3.06 3.34; H7 2.23 2.21 3.10; H8 1.98 3.17 4.57; C9 -0.25 -1.94 3.46; H10 0.06 -2.33 2.47; H11 0.50 -2.30 4.18; C12 -1.63 -2.51 3.82; H13 -1.60 -3.61 3.89; H14 -2.39 -2.26 3.07; H15 -2.00 -2.14 4.79; C16 -3.43 0.73 3.04; H17 -2.62 1.42 3.31; H18 -2.99 -0.18 2.59; C19 -4.27 0.39 4.27; H20 -3.64 0.08 5.13; H21 -4.99 -0.41 4.08; H22 -4.84 1.27 4.63; F23 -0.50 0.91 1.97; Ta24 -4.76 1.78 1.60; F25 -6.79 1.66 1.89; F26 -5.16 3.76 1.90; F27 -5.34 -0.32 1.76; F28 -2.87 2.89 1.74; Al(s) -0.30 0.99 0.06; Ta(s) -4.84 1.83 -1.16; Al(s) -4.74 4.41 0.08; Al(s) -5.11 -0.77 0.03; Al(s) -2.40 2.74 0.00; Al(s) -7.32 1.11 0.08"}}, "notes": ["Whatever has over nine atoms other than H is in a wider cell than the rest. Each energy is taken against its own cell's clean slab."], "run_times": ["a search for a fragment's poses with the learned potential PET-MAD (135 atoms): 1,918 s on 16 vCPUs (Intel Xeon).", "a search for a step's saddles with the learned potential PET-MAD (140 atoms): 3,717 s on 16 vCPUs (AMD EPYC).", "rev-vdW-DF2 search for a saddle and its ends in our DFT code, with the learned potential PET-MAD choosing the steps, 2 runs (140 atoms): 952 to 3,209 s each on 16 vCPUs (AMD EPYC).", "rev-vdW-DF2 relaxation of a slab in our DFT code (112 atoms): 74 s on 16 vCPUs (AMD EPYC).", "rev-vdW-DF2 single point on a slab in our DFT code, with a search for lower electronic states, 2 runs (112 atoms): 42 to 577 s each on 16 vCPUs (AMD EPYC).", "r²SCAN+rVV10 single point on a slab in our DFT code, with a search for lower electronic states, 2 runs (112 to 140 atoms): 257 to 520 s each on 16 vCPUs (AMD EPYC, Intel Xeon).", "optB88-vdW single point on a slab in our DFT code, with a search for lower electronic states, 2 runs (112 to 140 atoms): 103 to 153 s each on 16 vCPUs (AMD EPYC, Intel Xeon).", "RPBE single point on a slab in our DFT code, with a search for lower electronic states, 2 runs (112 to 140 atoms): 89 to 136 s each on 16 vCPUs (AMD EPYC, Intel Xeon).", "searches for saddles and their ends with a learned potential, and not DFT (140 atoms): 49 s on one shared H100.", "a run of our DFT code that needed more memory (140 atoms): 302 s on 16 vCPUs (AMD EPYC).", "rev-vdW-DF2 single point on a slab in our DFT code, with a search for lower electronic states (140 atoms): 230 s on 32 vCPUs (Intel Xeon).", "rev-vdW-DF2 force constants of an adsorbate by finite differences in our DFT code, 5 runs (140 atoms): 727 to 2,409 s each on 16 vCPUs (AMD EPYC)."]}